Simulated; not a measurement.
{"formula": "Cs4AuICl2", "space_group": "I4/mmm", "property": "relaxed structure and formation energy", "method": {"name": "r²SCAN+rVV10", "program": "our DFT code"}, "notes": ["A learned potential took the relaxation's first steps, and DFT finished it. No distortion of lower symmetry was looked for, except any that an order of spins or orbitals brings, so the crystal may be unstable against one.", "The values with spin–orbit coupling rest on a further run, with no atom moved. All the others leave it out. In our tests on six compounds, our DFT code and VASP differed by 0.01 eV per atom on average in the coupling's effect on the formation energy.", "The hull is built from a list of measured and predicted phases of these elements, in the same method. Most of those were relaxed by a learned potential and then loosely by DFT, which in a few left the potential's cell as it was.", "In our tests the cohesive energies of 22 transition metals missed by 0.4 eV per atom on average, and a compound carries its elements' errors in proportion.", "A label such as Cs1 counts that element's sites, in the structure's order.", "The formation energy is relative to bcc Cs, fcc Au, solid I₂ and Cl₂ molecules.", "Our list of phases has no other structure of this formula, so none was compared.", "In our tests on compounds of Rh, Ir, Pd, Pt or Au with oxygen or a halogen, the gap in r²SCAN+rVV10 was typically 30 to 50% narrower than HSE06's, which may itself be too wide.", "With spin–orbit coupling a gap in r²SCAN+rVV10 is usually too narrow, so it needn't be nearer the real one than the gap without."], "values": {"formation_energy_eV_per_atom": -1.611, "energy_above_hull_meV_per_atom": 90, "cohesive_energy_eV_per_atom": 2.99, "band_gap_eV": 3.63, "gap_is_direct": true, "least_direct_gap_eV": 3.63, "density_g_per_cm3": 4.11, "volume_Å3_per_atom": 46.77, "magnetic_order": "none", "formation_energy_with_spin_orbit_eV_per_atom": -1.592, "band_gap_with_spin_orbit_eV": 3.37, "least_direct_gap_with_spin_orbit_eV": 3.37, "dimensions_of_bonding": 3, "is_polar": false, "nearest_neighbours_Å": {"Cs–Au": 3.46, "Cs–Cl": 3.59, "Cs–I": 3.61}, "neighbours": {"Cs1": "2 Cl at 3.59 Å, 2 Au at 3.61 Å and 2 I at 3.61 Å", "Cs2": "1 Au at 3.46 Å, 4 Cl at 3.61 Å and 1 I at 3.72 Å", "Au": "6 Cs (2 at 3.46 and 4 at 3.61 Å) [octahedron]", "I": "6 Cs (4 at 3.61 and 2 at 3.72 Å)", "Cl": "6 Cs (2 at 3.59 and 4 at 3.61 Å)"}, "lowest_mixture_of_other_formulas": [{"formula": "CsCl", "space_group": "Pm-3m", "share_of_atoms": 0.5, "formation_energy_eV_per_atom": -2.341, "structure_is_from": "the Materials Project"}, {"formula": "CsI", "space_group": "Pm-3m", "share_of_atoms": 0.25, "formation_energy_eV_per_atom": -1.802, "structure_is_from": "the Materials Project"}, {"formula": "CsAu", "space_group": "Cmcm", "share_of_atoms": 0.25, "formation_energy_eV_per_atom": -0.321, "structure_is_from": "Alexandria"}], "energy_above_that_mixture_meV_per_atom": 90}, "structure": {"cell": {"a": 7.22, "c": 14.357}, "sites": [["Cs", "4c", 0, 0.5, 0], ["Cs", "4e", 0, 0, 0.2408], ["Au", "2a", 0, 0, 0], ["I", "2b", 0, 0, 0.5], ["Cl", "4d", 0, 0.5, 0.25]], "relaxed_in": "r²SCAN+rVV10", "before_relaxation": {"source": "a calculated one from the Alexandria database", "space_group": "I4/mmm", "cell": {"a": 7.393, "c": 15.02}, "sites": [["Cs", "4c", 0, 0.5, 0], ["Cs", "4e", 0, 0, 0.2431], ["Au", "2a", 0, 0, 0], ["I", "2b", 0, 0, 0.5], ["Cl", "4d", 0, 0.5, 0.25]]}}, "notes_on_the_results": {"notes": ["The CsAu in the mixture lies 4 meV per atom below a measured form, which is in space group Pm-3m (COD 1517937).", "The relaxed crystal is itself among the listed phases, one from Alexandria.", "No moments survive from a start with parallel spins.", "The band gap is direct, at the zone-boundary point k = (0.5, 0.5, 0.5). The conduction bands are as low at the zone-boundary point k = (0.5, 0.5, 0), to within 0.01 eV. Here k is in the reciprocal axes of the conventional cell."], "on_the_method": {"known_error": "On compounds with a large volume per atom in our tests, it missed measured formation enthalpies by 0.06 eV per atom and volumes by 1.7% on average. Its competing phases and elements may have used any of our builds. Put on one zero, their energies agreed within 0.13 meV per atom in nine of ten, but about one magnetic run in fifty ended in another state."}}, "run_times": {"relaxation_and_ground_state": ["The learned potential PET-MAD, first guess at the structure, which DFT may not use (8 atoms): 11 s on 4 vCPUs (AMD EPYC).", "Our DFT code, r²SCAN+rVV10 single point, 2 runs (8 atoms): 5 s (16 k-points) and 14 s (32 k-points, spin-polarised) on 4 vCPUs (Intel Xeon).", "Our DFT code, r²SCAN+rVV10 relaxation (8 atoms, 32 k-points, 5 steps): 16 s on 4 vCPUs (Intel Xeon).", "Our DFT code, r²SCAN+rVV10 relaxation (8 atoms, 5×5×5 k-mesh, 2 steps): 5 s on 16 vCPUs (Intel Xeon).", "Our DFT code, r²SCAN+rVV10 single point with band energies, 6 runs (8 atoms, 32 k-points): from 8 s (bands at 6 k-points) to 14 s (bands at 28 k-points) on 4 vCPUs (Intel Xeon), summing to 63 s.", "Our DFT code, r²SCAN+rVV10+SOC single point with band energies, 2 runs (8 atoms, 16 k-points): 7 s (bands at 9 k-points) and 12 s (with a search for the band edges over many further k-points) on 16 vCPUs (Intel Xeon).", "Together these used 14 vCPU-minutes."]}}